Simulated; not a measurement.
{"formula": "EuZn2", "space_group": "Imma", "property": "orbital make-up of the electronic states", "method": {"name": "r²SCAN, with Löwdin's projections of the states", "program": "our DFT code", "known_error": "In our tests on 61 crystals, our DFT code and VASP agreed within 0.05 eV on a centre and 1 point on a share nine times in ten, but another choice of orbitals often changes a share by 10 to 60% of itself, and typically moves a centre by 0.1 eV, or by 0.3 for an early metal's d and 0.7 for a metal's p."}, "notes": ["Our DFT code projects the states on free atoms' orbitals, made orthogonal by Löwdin's method, and our own script averages over energy, so counts and shares are approximate.", "A shell's centre is the mean energy of the middle 80% of its filled states, over all its element's atoms, and its marks are the means around their 10% and 90% points. Its count includes its share of the bonds, so a formally empty shell has one too.", "In our tests against measurement (in arXiv:1505.05245 and arXiv:2007.11150), r²SCAN put the d states of Zn and Cd 1.6 to 3.2 eV too high.", "Energies are from the Fermi level, and states are counted down to −12 eV, or −17 for Eu 5d and Zn 3d. A shell may have gaps between its marks, so its centre is a mean and needn't be a level. Weight in a distant band can pull a mark far out, and the centre too.", "Densities of states are of both spins, and are converged to about 5%, except beside narrow peaks and in dips. Those at the Fermi level are averaged over about 0.1 eV, so beside a steep edge they take in its tail.", "The rest of the states lies in shells that aren't named, such as most elements' outer s, or in no orbital, as between the atoms. Most metals' empty p shells aren't projected on, so their neighbours' counts and shares take in part of that weight.", "The d shell of Eu is wide enough to take in part of the neighbours' states, so its weight in the filled states and at the Fermi level can be too high.", "These states are calculated without spin–orbit coupling, which would split Eu 4f.", "The remaining notes are on the crystal's structure and ground state.", "r²SCAN puts Eu's filled 4f levels too high, which narrows the gap of a compound of divalent Eu or closes it, and its volume can be 5% too small.", "A non-collinear magnetic order, of which none was calculated, may be lower.", "r²SCAN can choose the wrong magnetic order in a metal."], "caution": "The crystal's structure or ground state is in some doubt; see the notes after the results.", "values": {"filled_shells": {"Eu 5d": {"electrons_per_atom": 2.3, "centre_eV": -2.22, "lower_mark_eV": -5.9, "upper_mark_eV": -0.3}, "Eu 4f": {"electrons_per_atom": 6.8, "centre_eV": -0.46, "lower_mark_eV": -0.6, "upper_mark_eV": -0.3}, "Zn 3d": {"electrons_per_atom": 10.0, "centre_eV": -7.33, "lower_mark_eV": -7.7, "upper_mark_eV": -6.9}}, "states_at_the_fermi_level_per_eV_per_atom": 0.72, "mean_states_per_eV_per_atom_in_ranges_from_the_fermi_level": {"−1.5 to 0 eV": 1.99, "−0.3 to 0 eV": 1.05, "0 to 0.3 eV": 0.75, "0 to 1.5 eV": 0.54}, "shares_at_the_fermi_level_percent": {"Eu 5d": 41, "Eu 4f": 23, "Zn 3d": 1, "the rest": 35}, "states_at_the_fermi_level_per_eV_per_atom_of_its_element": {"Eu 5d": 0.89, "Eu 4f": 0.5, "Zn 3d": 0.007}}, "structure": {"cell": {"a": 4.624, "b": 7.508, "c": 7.46}, "sites": [["Eu", "4e", 0, 0.25, 0.0511], ["Zn", "8h", 0, 0.0652, 0.6632]], "relaxed_in": "r²SCAN", "starting_structure": "a calculated one from the Materials Project"}, "ground_state": {"method": "r²SCAN", "program": "our DFT code", "energy_above_hull_meV_per_atom": 0, "magnetic_order": "antiferromagnetic", "kind_of_order_is_decided_in_this_method": false}, "notes_on_the_results": {"notes": ["Within 1.5 eV of the Fermi level the density of states, per eV and atom and averaged over about 0.1 eV, is highest (8.79) at −0.45 eV. It stays above half of that from −0.58 to −0.33 eV. Within 1.5 eV of the Fermi level it is lowest (0.28) at +0.95 eV.", "The remaining notes are on the crystal's structure and ground state.", "Learned potentials relaxed some other structures of this formula and put them higher, and DFT didn't calculate them, so one may still be lower.", "The magnetic order is undecided, since the lowest states are too close to rank with confidence.", "In its magnetic order, a distortion strains the crystal by up to 0.7% and shifts atoms by up to 0.01 Å, which is averaged out in the structure that is given."]}, "run_times": {"this_property": ["Our DFT code, r²SCAN single point with density of states (12 atoms, 245 k-points, 1,404-point k-mesh for the density of states, spin-polarised): 12 min on 16 vCPUs (AMD EPYC)."]}}